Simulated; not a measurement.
{"formula": "Na2AcPuO6", "space_group": "P2_1/c", "property": "relaxed structure and formation energy", "method": {"name": "r²SCAN+U (U = 1 eV on Pu)", "program": "dft", "known_error": "On 18 oxides and halides of Np and Pu in our tests, each left out of the fit of its elements' energies, it missed measured formation enthalpies by 0.04 eV per atom on average, but, partly against estimated enthalpies, it put some halides 0.05 to 0.27 too low."}, "notes": ["A learned potential took the relaxation's first steps, and DFT finished it. No distortion of lower symmetry was looked for, except any that an order of spins or orbitals brings, so the crystal may be unstable against one.", "The values with spin–orbit coupling rest on a further run, with no atom moved and the spins started along c. All the others leave it out.", "The hull is built from a list of measured and predicted phases of these elements, in the same method. Most of those were relaxed by a learned potential and then loosely by DFT, which in a few left the potential's cell as it was.", "The energies of the metals with a U, and of O₂, F₂ and Cl₂, each have a shift that is fitted to measured formation enthalpies.", "The density takes Pu's mass number as 244.", "A label such as O1 counts that element's sites, in the structure's order.", "The formation energy is relative to bcc Na, fcc Ac, Pu's fitted energy and O₂'s fitted energy.", "Our list of phases has no other structure of this formula, so none was compared.", "The moments on plutonium are the spins alone, without the orbital moment, which opposes the spin and is usually as large or larger. The real moments on plutonium, and their order, may be quite different, or they may vanish.", "Actinium and plutonium have no stable isotopes, so this crystal is radioactive.", "Its gap is called direct or indirect in the zone of the magnetic cell, which is twice as large as the crystal's primitive cell and folds its bands.", "The formation energy isn't corrected for spin–orbit coupling.", "In our tests on NpO₂ and PuO₂, the gap in r²SCAN+U was 0.9 to 1.4 eV too narrow (against the measured gaps in McCleskey et al., J. Appl. Phys. 113, 013515, 2013).", "With spin–orbit coupling a gap in r²SCAN+U is usually too narrow, so it needn't be nearer the real one than the gap without.", "r²SCAN+U can choose the wrong magnetic order, or give one to a crystal that really has none."], "caution": "Some of these results are doubtful; see the notes after them.", "structure": {"cell": {"a": 5.8, "b": 6.099, "c": 10.2, "beta": 124.34}, "sites": [["Na", "4e", 0.2308, 0.039, 0.7327], ["Ac", "2a", 0, 0, 0], ["Pu", "2d", 0.5, 0, 0.5], ["O", "4e", 0.166, 0.1584, 0.4584], ["O", "4e", 0.2661, 0.7257, 0.4172], ["O", "4e", 0.3948, 0.0797, 0.2805]], "relaxed_in": "r²SCAN+U (U = 1 eV on Pu)", "before_relaxation": {"source": "a calculated one from the Alexandria database", "space_group": "P2_1/c", "cell": {"a": 5.89, "b": 6.132, "c": 10.361, "beta": 124.5}, "sites": [["Na", "4e", 0.2373, 0.0364, 0.7379], ["Ac", "2a", 0, 0, 0], ["Pu", "2d", 0.5, 0, 0.5], ["O", "4e", 0.1658, 0.161, 0.4558], ["O", "4e", 0.2742, 0.7219, 0.4272], ["O", "4e", 0.3867, 0.0667, 0.2784]]}}, "values": {"formation_energy_eV_per_atom": -2.611, "energy_above_hull_meV_per_atom": 51, "band_gap_eV": 2.25, "gap_is_direct": true, "least_direct_gap_eV": 2.25, "density_g_per_cm3": 6.83, "volume_Å3_per_atom": 14.9, "magnetic_order": "antiferromagnetic", "kind_of_order_is_decided_in_this_method": true, "net_moment_μB_per_formula_unit": 0.0, "band_gap_with_spin_orbit_eV": 1.7, "dimensions_of_bonding": 3, "is_polar": false, "nearest_neighbours_Å": {"Pu–O": 1.98, "Na–O": 2.34, "Ac–O": 2.43}, "neighbours": {"Na": "7 O (6 at 2.34 to 2.78 and 1 at 3.13 Å) [1 more O at 3.29 Å]", "Ac": "6 O (2 at 2.43, 2 at 2.50 and 2 at 2.54 Å) [AcO₆ octahedron, angles 81 to 99°]", "Pu": "6 O (2 at 1.98, 2 at 2.01 and 2 at 2.02 Å) [PuO₆ octahedron]", "O1": "1 Pu at 1.98 Å, 3 Na (1 at 2.34, 1 at 2.71 and 1 at 3.13 Å) and 1 Ac at 2.43 Å", "O2": "1 Pu at 2.01 Å, 2 Na at 2.40 and 2.78 Å and 1 Ac at 2.54 Å", "O3": "1 Pu at 2.02 Å, 2 Na at 2.36 and 2.46 Å and 1 Ac at 2.50 Å"}, "shortest_distances_of_other_pairs_Å": {"Na–Ac": 3.43, "Na–Pu": 3.51, "Na–Na": 3.95}, "lowest_mixture_of_other_formulas": [{"formula": "Na2PuO4", "space_group": "Pbam", "share_of_atoms": 0.7, "formation_energy_eV_per_atom": -2.438, "structure_is_by_analogy": true}, {"formula": "Ac2O2(O2)", "space_group": "C2/m", "share_of_atoms": 0.3, "formation_energy_eV_per_atom": -3.186, "structure_is_by_analogy": true}], "energy_above_that_mixture_meV_per_atom": 51}, "notes_on_the_results": {"notes": ["Through its 7 O, Na shares a face with 1 Ac, edges with 3 Na, 1 Ac and 3 Pu, and corners with 4 Na, 2 Ac and 1 Pu. Through its 6 O, Ac shares faces with 2 Na, edges with 2 Na, and corners with 4 Na and 6 Pu. Through its 6 O, Pu shares edges with 6 Na, and corners with 2 Na and 6 Ac.", "Occupations of the f shells' natural orbitals, out of 1 for each spin, with U = 1 eV on Pu: Pu, majority 0.99, 0.52, 0.51 × 2, 0.22 × 2, 0.21 and minority 0.37, 0.35 × 2, 0.20, 0.19 × 2, 0.00. These 5f orbitals are found without spin–orbit coupling, which would mix them, so the real states are combinations of them.", "The electrons with a U may settle in several states, and this is the lowest that a search found in this cell.", "Its band edges weren't searched for again with spin–orbit coupling, so its gap with that may be too wide."]}, "run_times": {"relaxation_and_ground_state": ["The learned potential PET-OMat, first guess at the structure, which DFT may not use (20 atoms): 8 s on 4 vCPUs (AMD EPYC).", "r²SCAN+U single point, 8 runs (20 atoms): from 18 s (24 k-points, light settings) to 81 s (36 k-points, spin-polarised) on 4 vCPUs (Intel Xeon), summing to 6.5 min.", "r²SCAN+U single point, 12 runs (spin-polarised): from 17 s (40 atoms, 12 k-points, light settings) to 75 s (40 atoms, 72 k-points) on 16 vCPUs, summing to 7.3 min.", "r²SCAN+U search for the lowest filling of the orbitals, 2 runs (spin-polarised, light settings): 53 s (40 atoms, 9 k-points) and 3.6 min (20 atoms, 8 k-points) on 4 vCPUs (Intel Xeon).", "r²SCAN+U relaxation (20 atoms, 36 k-points, spin-polarised, 9 steps): 3.6 min on 16 vCPUs (Intel Xeon).", "r²SCAN+U single point with band energies, 3 runs (40 atoms, spin-polarised): from 37 s (12 k-points, bands at 12 k-points) to 2.6 min (72 k-points, bands at 53 k-points) on 16 vCPUs, summing to 4.8 min.", "r²SCAN+U+SOC single point with band energies (40 atoms, 12 k-points, bands at 12 k-points): 9.4 min on 16 vCPUs (Intel Xeon).", "Together these used 7.4 vCPU-hours."]}}